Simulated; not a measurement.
{"formula": "Y5ScMg4", "space_group": "P4/mmm", "property": "relaxed structure and formation energy", "method": {"name": "r²SCAN", "program": "dft", "known_error": "On alloys and other crystals with few anions or none in our tests, it missed measured formation enthalpies by 0.05 eV per atom and volumes by 1.5% on average. Its competing phases and elements may have used any of our builds. Put on one zero, their energies agreed within 0.13 meV per atom in nine of ten, but about one magnetic run in fifty ended in another state."}, "notes": ["A learned potential took the relaxation's first steps, and DFT finished it. No distortion of lower symmetry was looked for, except any that an order of spins or orbitals brings, so the crystal may be unstable against one.", "The hull is built from a list of measured and predicted phases of these elements, in the same method. Most of those were relaxed by a learned potential and then loosely by DFT, which in a few left the potential's cell as it was.", "In our tests the cohesive energies of 22 transition metals missed by 0.4 eV per atom on average, and a compound carries its elements' errors in proportion.", "The states at the Fermi level are averaged over about 0.1 eV.", "A label such as Y1 counts that element's sites, in the structure's order.", "The formation energy is relative to hcp Y (ferromagnetic in r²SCAN, unlike the real metal; the moments lower that metal by about 40 meV per Y atom), hcp Sc (ferromagnetic in r²SCAN, unlike the real metal; the moments lower that metal by about 40 meV per Sc atom) and hcp Mg.", "Our list of phases has no other structure of this formula, so none was compared.", "r²SCAN can give a metal moments that are too large, or that the real one lacks, and can choose the wrong order."], "structure": {"cell": {"a": 3.753, "c": 19.921}, "sites": [["Y", "1a", 0, 0, 0], ["Y", "2g", 0, 0, 0.1957], ["Y", "2g", 0, 0, 0.3947], ["Sc", "1d", 0.5, 0.5, 0.5], ["Mg", "2h", 0.5, 0.5, 0.0982], ["Mg", "2h", 0.5, 0.5, 0.2949]], "relaxed_in": "r²SCAN", "before_relaxation": {"source": "a calculated one from the Alexandria database", "space_group": "P4/mmm", "cell": {"a": 3.727, "c": 19.969}, "sites": [["Y", "1a", 0, 0, 0], ["Y", "2g", 0, 0, 0.1946], ["Y", "2g", 0, 0, 0.3955], ["Sc", "1d", 0.5, 0.5, 0.5], ["Mg", "2h", 0.5, 0.5, 0.0977], ["Mg", "2h", 0.5, 0.5, 0.2945]]}}, "values": {"formation_energy_eV_per_atom": -0.069, "energy_above_hull_meV_per_atom": 21, "cohesive_energy_eV_per_atom": 3.22, "band_gap_eV": 0.0, "states_at_fermi_level_per_eV_per_atom": 0.94, "unenhanced_sommerfeld_coefficient_mJ_per_K2_per_mol_of_atoms": 2.23, "density_g_per_cm3": 3.47, "volume_Å3_per_atom": 28.07, "magnetic_order": "antiferromagnetic", "kind_of_order_is_decided_in_this_method": true, "net_moment_μB_per_formula_unit": 0.0, "dimensions_of_bonding": 3, "is_polar": false, "nearest_neighbours_Å": {"Y–Mg": 3.29, "Y–Sc": 3.38}, "neighbours": {"Y1": "8 Mg at 3.30 Å and 4 Y at 3.75 Å", "Y2": "8 Mg (4 at 3.29 and 4 at 3.31 Å) and 4 Y at 3.75 Å", "Y3": "4 Mg at 3.32 Å, 4 Sc at 3.38 Å and 4 Y at 3.75 Å", "Sc": "8 Y at 3.38 Å and 4 Sc at 3.75 Å", "Mg1": "8 Y (4 at 3.29 and 4 at 3.30 Å)", "Mg2": "8 Y (4 at 3.31 and 4 at 3.32 Å)"}, "shortest_distances_of_other_pairs_Å": {"Mg–Mg": 3.75}, "lowest_mixture_of_other_formulas": [{"formula": "YMg", "space_group": "Pm-3m", "share_of_atoms": 0.8, "formation_energy_eV_per_atom": -0.112, "structure_is_from": "the Materials Project"}, {"formula": "Sc", "share_of_atoms": 0.1}, {"formula": "Y", "share_of_atoms": 0.1}], "energy_above_that_mixture_meV_per_atom": 21}, "notes_on_the_results": {"notes": ["The relaxed crystal is itself among the listed phases, one from Alexandria."]}, "run_times": {"relaxation_and_ground_state": ["The learned potential PET-MAD, first guess at the structure, which DFT may not use (10 atoms): 21 s on 4 vCPUs (AMD EPYC).", "r²SCAN single point, 8 runs (10 atoms): from 13 s (162 k-points, light settings) to 50 s (196 k-points, spin-polarised, light settings) on 4 vCPUs (AMD EPYC), summing to 4.4 min.", "r²SCAN single point, 7 runs (spin-polarised): from 18 s (10 atoms, 324 k-points) to 3.4 min (40 atoms, 64 k-points, light settings) on 16 vCPUs (AMD EPYC), summing to 7.2 min.", "r²SCAN relaxation, 2 runs (spin-polarised): 17 s (10 atoms, 128 k-points, 4 steps) and 2.5 min (20 atoms, 162 k-points, 5 steps) on 16 vCPUs (AMD EPYC).", "r²SCAN single point, 3 runs (20 atoms, spin-polarised, light settings): from 61 s (98 k-points) to 4.5 min (100 k-points) on 16 vCPUs (AMD EPYC), summing to 6.6 min.", "r²SCAN single point with band energies (20 atoms, 162 k-points, bands at 74 k-points, spin-polarised): 71 s on 16 vCPUs (AMD EPYC).", "Together these used 5.1 vCPU-hours."]}}